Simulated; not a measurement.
{"formula": "VBO3", "space_group": "R-3c", "property": "the band gap in LAK, TASK, mTASK or HLE17, semilocal stand-ins for a hybrid", "method": {"name": "a meta-GGA made for gaps, starting from the crystal as relaxed in r²SCAN+U (U = 1 eV on V)", "program": "VASP 6.6.1", "settings": {"functional": "mTASK"}, "run_in": "mTASK", "in_general": "Each meta-GGA is self-consistent on the ground state's structure and magnetic order, without spin–orbit coupling. Against measured gaps, our mean signed errors for s–p semiconductors and for insulators over 4.5 eV were: TASK +0.1 and −0.5 eV, mTASK +0.4 and +0.5, LAK −0.2 and −2.4, HLE17 −0.3 and −1.7, and r²SCAN −0.6 and −2.5. All were low for oxides with empty d shells, and TASK averaged −0.7 in oxides and fluorides. VASP gives the levels, and our own scripts find the band edges. Any check in GPAW calls Libxc through a wrapper of our own for LAK and HLE17, and makes some of its PAW files afresh."}, "values": {"band_gap_in_mTASK_in_eV": 0.96, "excess_of_the_least_direct_gap_over_the_band_gap_in_mTASK_in_eV": 0.08}, "structure": {"cell": {"a": 4.628, "c": 14.55}, "sites": [["V", "6b", 0, 0, 0], ["B", "6a", 0, 0, 0.25], ["O", "18e", 0.2976, 0, 0.25]], "relaxed_in": "r²SCAN+U (U = 1 eV on V)", "starting_structure": "a measured one from the Crystallography Open Database"}, "notes_on_the_results": {"notes": ["Band gap in mTASK, by VASP, on the structure and in the magnetic order that r²SCAN+U gave: 0.96 eV, indirect, from a point near k = (0, 0.28, 0.67) to Γ. Both edges belong to the majority spin. The least direct gap within one spin is 1.04 eV, at Γ. It has no U, but was started by a run in r²SCAN with one, in the ground state's filling of the d orbitals, and kept that filling. Here k is in the reciprocal axes of the conventional cell.", "Band gap in r²SCAN+U itself, by our DFT code in the ground state: 1.13 eV, indirect, from a point near k = (0, 0.28, 0.75) to Γ.", "Moments within atomic spheres in mTASK: V 1.69 μB (r²SCAN+U has 1.61)."]}, "run_times": {"this_calculation": ["VASP, mTASK ground state and band-edge search, including its r²SCAN+U start (10 atoms, 100 k-points, spin-polarised): 5.0 min on 16 vCPUs (AMD EPYC)."]}}